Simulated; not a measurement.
{"formula": "MgRhPtIn", "space_group": "F-43m", "property": "optical response and colour of a metal", "method": {"name": "r²SCAN", "program": "dft", "known_error": "In our tests on 21 metals, its reflectance near 633 nm missed the measured one by 4 percentage points in the median, but by 19 to 28 in copper, TiN and AuAl₂, and in an earlier test by 38 in VN."}, "notes": ["The spectrum is that of independent particles, without local fields or spin–orbit coupling. The free electrons' damping isn't calculated, but taken as 0.1 eV. The transitions between bands are smeared by 0.1 eV, and their lifetimes, which would smooth peaks and dips, are left out.", "A reflectance is a flat surface's at normal incidence, and the colour is that of its mirror reflection in daylight. They and ε are means over polarisations. The film is free-standing and has that mean ε, and the sunlight is AM1.5G. The sphere is far smaller than the wavelength, and a value for a range is a mean over photon energy. The dip is the lowest clear local minimum from 390 to 750 nm, and its place is only rough.", "The lowest plasmon is taken as the first energy at which ε₁ rises through zero with an ε₂ under 2, or under 5 if that zero is sharp. The strongest peak of energy loss can lie far higher. Over 8 eV ε₁ often grazes zero, so the plasmon can be many eV wide, and another zero could have counted. Its energy hasn't been tested against measurement."], "structure": {"cell": {"a": 6.354}, "sites": [["Mg", "4a", 0, 0, 0], ["Rh", "4c", 0.25, 0.25, 0.25], ["Pt", "4d", 0.75, 0.75, 0.75], ["In", "4b", 0.5, 0.5, 0.5]], "relaxed_in": "r²SCAN", "starting_structure": "a calculated one from the Alexandria database"}, "values": {"unscreened_plasma_energy_of_free_electrons_eV": 5.47, "lowest_plasmon_eV": 14.89, "interband_onset_eV": null, "reflectance_percent": {"450 nm": 47, "550 nm": 46, "633 nm": 54, "650 nm": 55}, "permittivity_at_633_nm": {"ε1": -3.8, "ε2": 13}, "dip_in_reflectance": {"wavelength_nm": 500, "reflectance_percent": 40}, "interband_ε2": {"0.5 eV": 39, "0.75 eV": 26, "1 eV": 21, "1.25 eV": 19, "1.5 eV": 17, "2 eV": 13, "3 eV": 12, "5 eV": 6.4}, "plasmonic_quality_−ε1/ε2_at_633_nm": 0.29, "colour_CIELAB": {"L*": 74, "a*": 8, "b*": 2, "C*": 8}, "sunlight_absorbed_by_an_opaque_piece_percent": 41, "daylight_through_a_10_nm_film_percent": 37, "absorption_of_a_small_sphere_in_water_um2_per_um3": {"400 to 700 nm": 20, "700 to 1350 nm": 7.0}, "mean_interband_ε2_from_800_to_2500_nm": 23}, "ground_state": {"method": "r²SCAN", "program": "dft", "energy_above_hull_meV_per_atom": 38, "magnetic_order": "none"}, "notes_on_the_results": {"notes": ["The mean ε₁ first rises through zero at 2.36 eV, but with an ε₂ of 10 that is too damped to count as a plasmon. The lowest zero that is sharp, or has little loss, is the plasmon at 14.89 eV.", "Up to 8 eV, the mean ε₂ of the transitions between bands has a local peak of 14 at 2.8 eV. It is already over 1 at 0.3 eV, the lowest energy that is looked at, so no onset is given. A clear window, in which it stays under 1 just above the plasmon, is looked for only where the plasmon lies under 5 eV.", "Between 0.5 and 5 eV, a small sphere of it in water absorbs with its most prominent peak at 2.32 eV, where its cross-section for each volume is 22 μm² per μm³ and ε is −0.56 + 10i. By 5 eV that cross-section has risen further, to 67. The sphere's plasmon needs ε₁ near −3.5 and a small ε₂."]}, "run_times": {"this_property": ["r²SCAN single point with independent-particle optics (4 atoms, 1,024 k-points, 61 bands, k·p interpolation between the k-points): 29 s on 4 vCPUs (AMD EPYC)."]}}